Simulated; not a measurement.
{"formula": "Zr6TiAs2", "space_group": "P-62m", "property": "optical response and colour of a metal", "method": {"name": "r²SCAN", "program": "dft", "known_error": "In our tests on 21 metals, its reflectance near 633 nm missed the measured one by 4 percentage points in the median, but by 19 to 28 in copper, TiN and AuAl₂, and in an earlier test by 38 in VN."}, "notes": ["The spectrum is that of independent particles, without local fields or spin–orbit coupling. The free electrons' damping isn't calculated, but taken as 0.1 eV. The transitions between bands are smeared by 0.1 eV, and their lifetimes, which would smooth peaks and dips, are left out.", "A reflectance is a flat surface's at normal incidence, and the colour is that of its mirror reflection in daylight. They and ε are means over polarisations. The film is free-standing and has that mean ε, and the sunlight is AM1.5G. The sphere is far smaller than the wavelength, and a value for a range is a mean over photon energy.", "The lowest plasmon is taken as the first energy at which ε₁ rises through zero with an ε₂ under 2, or under 5 if that zero is sharp. The strongest peak of energy loss can lie far higher. Over 8 eV ε₁ often grazes zero, so the plasmon can be many eV wide, and another zero could have counted. Its energy hasn't been tested against measurement."], "values": {"unscreened_plasma_energy_of_free_electrons_eV": 1.65, "least_unscreened_plasma_energy_over_polarisations_eV": 1.53, "polarisation_of_plasmon_and_onset": "along c", "lowest_plasmon_eV": 17.63, "interband_onset_eV": null, "reflectance_percent": {"450 nm": 47, "550 nm": 60, "633 nm": 60, "650 nm": 60}, "permittivity_at_633_nm": {"ε1": -3.2, "ε2": 26}, "interband_ε2": {"0.5 eV": 68, "0.75 eV": 65, "1 eV": 53, "1.25 eV": 36, "1.5 eV": 34, "2 eV": 26, "3 eV": 13, "5 eV": 12}, "plasmonic_quality_−ε1/ε2_at_633_nm": 0.12, "colour_CIELAB": {"L*": 81, "a*": -2, "b*": 12, "C*": 12}, "sunlight_absorbed_by_an_opaque_piece_percent": 41, "daylight_through_a_10_nm_film_percent": 22, "width_of_hyperbolic_range_eV": 0.0, "absorption_of_a_small_sphere_in_water_um2_per_um3": {"400 to 700 nm": 16, "700 to 1350 nm": 4.0}, "mean_interband_ε2_from_800_to_2500_nm": 52}, "structure": {"cell": {"a": 7.425, "c": 3.864}, "sites": [["Zr", "3f", 0.4154, 0, 0], ["Zr", "3g", 0.7477, 0, 0.5], ["Ti", "1a", 0, 0, 0], ["As", "2d", "1/3", "2/3", 0.5]], "relaxed_in": "r²SCAN", "starting_structure": "a calculated one from the Open Quantum Materials Database"}, "ground_state": {"method": "r²SCAN", "program": "dft", "energy_above_hull_meV_per_atom": 99, "magnetic_order": "none"}, "notes_on_the_results": {"notes": ["The free electrons' plasma energy is 1.65 eV (1.5 across c and 1.9 along c). The plasmon is given for light polarised along c, where the crystal conducts best. That polarisation's ε₁ first rises through zero at 0.31 eV, but with an ε₂ of 66 that is too damped to count as a plasmon. The lowest zero that is sharp, or has little loss, is the plasmon at 17.63 eV.", "For light polarised along c, the ε₂ of the transitions between bands is already over 1 at 0.3 eV, the lowest energy that is looked at, so no onset is given. A clear window, in which it stays under 1 just above the plasmon, is looked for only where the plasmon lies under 5 eV.", "The absorption of a small sphere of it in water has no strong, clear peak between 0.5 and 5 eV, but rises to 44 μm² per μm³ by 5 eV. The sphere's plasmon needs ε₁ near −3.5 and a small ε₂.", "From 2.64 eV to 2.97 eV, ε₁ is negative for one polarisation and positive for another, and that is the widest of several such stretches. But to count as hyperbolic it has to be larger in size than ε₂ in both, and no such range is 0.05 eV wide. Within that stretch it comes nearest at 2.88 eV, where ε is 2.1 + 12i across c and −2.1 + 12i along c."]}, "run_times": {"this_property": ["r²SCAN single point with independent-particle optics (9 atoms, 396 k-points, 147 bands, k·p interpolation between the k-points): 1.8 min on 4 vCPUs (Intel Xeon)."]}}